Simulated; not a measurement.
{"formula": "Ba2MgUS6", "space_group": "P2_1/c", "property": "electric field gradients and quadrupole couplings", "method": {"name": "r²SCAN+rVV10", "program": "dft", "known_error": "In our tests on 74 crystals, 83 quadrupole couplings of various elements lay typically 10% from the measured ones, and within 25% four times in five, though small ones can be far off."}, "notes": ["The gradients are for atoms at rest. Vzz is the tensor's principal value of largest size. A coupling is the size of eQVzz/h, for the isotope's tabulated quadrupole moment Q (Stone, IAEA, INDC(NDS)-0833, 2021). A site's number counts its element's sites in the structure's order. The gradients are calculated with harder PAW data than usual, which can change the gradients at elements other than U by about a tenth.", "Spin–orbit coupling is left out, which can move the gradients at and beside U. In our tests it moved some heavy elements' by next to nothing, and Bi's in Bi₂Se₃ by over half.", "The remaining notes are on the crystal's structure and ground state.", "With spin–orbit coupling a gap in r²SCAN+rVV10 is usually too narrow, so it needn't be nearer the real one than the gap without."], "caution": "Some of these results are doubtful; see the notes after them.", "values": {"sites": {"Ba": {"Vzz_1e21_V_per_m2": 3.94, "asymmetry": 0.98, "isotope": "137Ba", "quadrupole_coupling_size_MHz": 22.5, "highest_NQR_line_MHz": 12.9}, "Mg": {"Vzz_1e21_V_per_m2": 0.094, "asymmetry": 0.52, "isotope": "25Mg", "quadrupole_coupling_size_MHz": 0.452, "highest_NQR_line_MHz": 0.129}, "U": {"Vzz_1e21_V_per_m2": -1.93, "asymmetry": 0.49, "Vzz_axis": "at 44° to its shortest bond (to S)"}, "S1": {"Vzz_1e21_V_per_m2": -0.98, "asymmetry": 0.42, "isotope": "33S", "quadrupole_coupling_size_MHz": 1.65, "highest_NQR_line_MHz": 0.851}, "S2": {"Vzz_1e21_V_per_m2": -1.12, "asymmetry": 0.41, "isotope": "33S", "quadrupole_coupling_size_MHz": 1.89, "highest_NQR_line_MHz": 0.97}, "S3": {"Vzz_1e21_V_per_m2": -0.48, "asymmetry": 0.72, "isotope": "33S", "quadrupole_coupling_size_MHz": 0.81, "highest_NQR_line_MHz": 0.438}}}, "structure": {"cell": {"a": 7.067, "b": 7.105, "c": 12.247, "beta": 125.08}, "sites": [["Ba", "4e", 0.2395, 0.0425, 0.7482], ["Mg", "2a", 0, 0, 0], ["U", "2d", 0.5, 0, 0.5], ["S", "4e", 0.1824, 0.2119, 0.4672], ["S", "4e", 0.2576, 0.7139, 0.4685], ["S", "4e", 0.3134, 0.0041, 0.2511]], "relaxed_in": "r²SCAN+rVV10", "starting_structure": "a calculated one from the Alexandria database"}, "ground_state": {"method": "r²SCAN+rVV10", "program": "dft", "energy_above_hull_meV_per_atom": 0, "magnetic_order": "none"}, "notes_on_the_results": {"notes": ["Where the asymmetry is near 1, Vzz's sign and axis say little.", "The remaining notes are on the crystal's structure and ground state.", "At its size, the gap in r²SCAN+rVV10 is typically 20 to 40% too narrow, by our tests, and can be under half the real one."]}, "run_times": {"this_property": ["r²SCAN+rVV10 single point with electric field gradients (20 atoms, 72 k-points, 800 eV cutoff): 83 s on 16 vCPUs (Intel Xeon)."]}}